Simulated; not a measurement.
{"formula": "LiFePO4", "space_group": "Pnma", "property": "the electronic and static permittivities, Born charges and optical vibrations at Γ", "method": {"name": "the dielectric response, starting from the crystal as relaxed in PBE", "program": "our DFT code", "run_in": "PBE", "as_run": ["Our DFT code calculated the response to a field and the vibrations at Γ by perturbation theory in PBE, for the relaxed crystal, in its magnetic order."], "by_quantity": ["birefringence: PBE, of the electrons alone, at long wavelengths; in size", "refractive index: PBE, of the electrons alone, at long wavelengths"], "in_general": "Perturbation theory gives the electronic permittivity and, except in most magnets, the Born charges. Where it can't take the ground state's functional, another stands in. Harmonic vibrations give the ions' part. Against measurements, r²SCAN's electronic permittivity was typically 5% off (HSE06's 2%), at worst 31% high or 66% low, and the top frequency 3%. Across 120 crystals, r²SCAN's static permittivity was typically 4% off below 20, and 21% above. Our DFT code gives the electrons' response and force constants. A repeat uses VASP. Our own scripts take slopes where runs give only forces or Berry phases, impose symmetry and sum rules, find the modes, and apply Gonze and Lee's formulas.", "caveats": ["In our tests r²SCAN's ε∞ was 7% above measurement in GaAs, but 29% in Cu₂O, whose band edge has d states."]}, "notes": ["Our DFT code calculated the response to a field and the vibrations at Γ by perturbation theory in PBE, for the relaxed crystal, in its magnetic order."], "caution": "Some of these results are doubtful; see the notes after them.", "structure": {"cell": {"a": 10.411, "b": 6.041, "c": 4.734}, "sites": [["Li", "4a", 0, 0, 0], ["Fe", "4c", 0.2169, 0.25, 0.4774], ["P", "4c", 0.4039, 0.25, 0.9234], ["O", "4c", 0.0415, 0.25, 0.7064], ["O", "4c", 0.4044, 0.25, 0.2482], ["O", "8d", 0.1679, 0.5451, 0.2909]], "relaxed_in": "PBE", "starting_structure": "a measured one from the Crystallography Open Database"}, "values": {"electronic_permittivity": 3.8, "static_permittivity": 10.5, "refractive_index": 1.949, "birefringence": 0.122, "lowest_optical_vibration_at_Γ_in_cm⁻¹": 64, "highest_vibration_at_Γ_without_the_longitudinal_shift_in_cm⁻¹": 1062, "highest_vibration_at_Γ_with_the_longitudinal_shift_in_cm⁻¹": 1102}, "notes_on_the_results": {"notes": ["Electronic permittivity ε∞, with the ions held: 3.81 along a, 4.03 along b and 3.56 along c, with a mean of 3.80. Well below the gap and above the vibrations, the mean gives a refractive index of 1.949, and the birefringence is 0.122. In PBE, whose gaps are usually too narrow, the least direct gap is only 0.50 eV, so the index and the figures that follow from it may be too large. In our tests r²SCAN's ε∞ was 7% above measurement in GaAs, but 29% in Cu₂O, whose band edge has d states.", "Born charges in e, as means over directions: Li +1.14 (principal values +0.86, +1.19 and +1.37), Fe +2.44 (principal values +2.06, +2.50 and +2.77), P +3.52, O1 −1.74 (principal values −2.53, −1.39 and −1.29), O2 −1.65 (principal values −2.40, −1.36 and −1.19), O3 −1.85 (principal values −2.71, −1.71 and −1.14).", "Static permittivity, with the ions free and the cell held: 11.7 along a, 10.4 along b and 9.38 along c, with a mean of 10.5. Of the 6.68 that the ions add to the mean, 1.81 comes from the vibration at 196 cm⁻¹ (kinetic energy 48% Li, 28% O and 17% Fe), 0.69 from that at 327 cm⁻¹ (54% Li and 40% O) and 0.57 from that at 185 cm⁻¹ (49% O, 29% Fe and 19% Li). The lowest vibration that adds 0.1 or more is at 158 cm⁻¹ (69% Li and 30% O), and adds 0.11. The polar vibrations' mean frequency, weighted by what each adds and taken over inverse squares, is 237 cm⁻¹.", "Optical vibrations at Γ, without the longitudinal shift, run from 64 to 1062 cm⁻¹, and number 81. The lowest one's kinetic energy is 45% O, 22% Fe, 21% P and 11% Li, and the highest one's 55% O and 43% P. With the field that a long polar wave brings, the highest frequency in any direction is 1102 cm⁻¹."], "on_the_method": {"caveats": ["In PBE, whose gaps are usually too narrow, the least direct gap is only 0.50 eV, so the index and the figures that follow from it may be too large."]}}, "run_times": {"this_calculation": ["Our DFT code, PBE DFPT Γ-point phonons, permittivity and Born charges with their ground state (28 atoms, 126 k-points, 504-point k-mesh for the field's response in a reduced basis, spin-polarised): 59 min on 16 vCPUs (AMD EPYC)."]}}